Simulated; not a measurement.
{"material": "amorphous La₀.₉Be₀.₁O₀.₈₈N₀.₃₈ on GaN", "family": "amorphous insulators on GaN and silicon carbide", "design": {"channel": "GaN", "host": "La", "guest": "Be", "share": 0.1, "nitrogen": 0.3}, "what": "band alignment of amorphous La₀.₉Be₀.₁O₀.₈₈N₀.₃₈ on GaN(0001)", "method": "The line-up is the mean of 10 stacks in r²SCAN, and the insulator's edges are the median of 6 vibrating cells in dielectric-dependent PBE0. All were quenched with the learned potential PET-MAD. The channel's edges are HSE06's, with spin–orbit coupling. The code is our DFT code, but for the channel's lattice and spin–orbit shift and the permittivity, which are VASP's. The interfaces are abrupt, with no interlayer. A stack has a gap if r²SCAN gives it over 0.3 eV at its one k-point. The others are averaged in, and the barriers are unsound if they are the majority. The optical permittivity is from r²SCAN in VASP.", "check_against_measurements": {"summary": "Barriers for holes were compared with 18 photoemission values from three groups, mostly of simple oxides on GaN. A change of insulator within one group's values was 0.63 eV off, against 1.03 eV for predicting no change, but among the metal oxides alone it was hardly better than predicting no change. Barriers for electrons failed the same check (1.6 eV off, no better than no change), and oxynitrides, the interface's own dipole and the other properties are unchecked.", "properties": {"barrier for holes": {"bar": "missed, with an error in a change of 0.63 eV, where 0.5 was allowed and predicting no change gives 1.03", "least_change_taken_as_resolved": "0.65 eV"}}, "failed": {"barrier for electrons": "an error in a change of 1.63 eV, against a bar of 0.50 and 1.60 for predicting no change"}}, "known_limit": "Against 12 measured cases on GaN and SiC, ten of this method's conduction edges were within about 0.8 eV, as often high as low. MgO's was about 3 eV too low, and that of an oxide of Al and Ti 1.5 eV too high. So a change in the barrier for electrons between insulators was no better than predicting none.", "caveats": ["By our own rule, a cell is partly crystallised if its cations' strongest Bragg peak is over half a perfect crystal's. Glassy ones have 0.15 to 0.4 of it, and some lie between.", "The hybrid's gaps of these glasses can miss those of real films by about 2 eV either way. Silica's is 9.9 eV against a measured 8.9 (Afanas'ev and Stesmans, 2000), and MgO's barriers on GaN are 2.3 eV for holes and 0.1 for electrons, against a measured 1.2 and 2.8 (Supardan and colleagues, 2019)."], "against_photoemission": "This very pair wasn't compared. In the check's La₂O₃ on GaN, the barrier for holes is 0.97 eV below one group's measured value. Nitrogen moves the valence edge, and this design may miss by another amount.", "percent_of_stacks_with_a_gap": 90.0, "channel_gap_ev": 3.154, "values": {"electron_barrier_ev": 0.922, "hole_barrier_ev": -0.914, "insulator_gap_ev": 3.162, "density_g_cm3": 5.832, "optical_permittivity": 4.927}, "standard_errors_of_sampling": {"electron_barrier_ev": 0.156, "hole_barrier_ev": 0.128, "insulator_gap_ev": 0.077, "density_g_cm3": 0.054, "optical_permittivity": 0.046}, "partly_crystallised_but_counted_with_the_rest": {"stacks": "0 of 10", "cells_of_the_glass": "0 of 6"}, "definitions": "The barrier for holes is the channel's valence edge less the insulator's, and that for electrons is the insulator's conduction edge less the channel's. By our own rule, the glass's valence edge passes over one filled level for every 20 anions, which in oxides usually puts it 0.2 to 0.7 eV under the highest, and with nitrogen can put it further. Its conduction edge passes over up to as many empty levels that are spread over fewer than ten atoms.", "run_times": ["r²SCAN and HSE06 on the channel's crystal in our DFT code (4 atoms): 11 s on 16 vCPUs (Intel Xeon).", "melt, quench and vibrations of the glass with PET-MAD, 6 runs (95 atoms): 793 to 861 s each on 4 vCPUs (Intel Xeon).", "r²SCAN relaxation of the glass in our DFT code, 6 runs (95 atoms): 405 to 905 s each on 16 vCPUs (Intel Xeon).", "levels of the glass in our DFT code, once with HSE06 and twice with dielectric-dependent PBE0, 6 runs (95 atoms): 478 to 584 s each on 16 vCPUs (Intel Xeon).", "melt and quench of the insulator on the channel with PET-MAD, 10 runs (282 atoms): 1,206 to 2,234 s each on 16 vCPUs (AMD EPYC).", "r²SCAN relaxation of the stack in our DFT code, 10 runs (372 atoms): 878 to 3,690 s each on 16 vCPUs (Intel Xeon)."]}